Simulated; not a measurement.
{"formula": "HfTi4Fe5", "space_group": "P4/mmm", "property": "relaxed structure and formation energy", "method": {"name": "r²SCAN", "program": "dft", "known_error": "On alloys and other crystals with few anions or none in our tests, it missed measured formation enthalpies by 0.05 eV per atom and volumes by 1.5% on average. Its competing phases and elements may have used any of our builds. Put on one zero, their energies agreed within 0.13 meV per atom in nine of ten, but about one magnetic run in fifty ended in another state."}, "notes": ["A learned potential took the relaxation's first steps, and DFT finished it. No distortion of lower symmetry was looked for, except any that an order of spins or orbitals brings, so the crystal may be unstable against one.", "The values with spin–orbit coupling rest on a further run, with no atom moved. All the others leave it out.", "The hull is built from a list of measured and predicted phases of these elements, in the same method. Most of those were relaxed by a learned potential and then loosely by DFT, which in a few left the potential's cell as it was.", "In our tests the cohesive energies of 22 transition metals missed by 0.4 eV per atom on average, and a compound carries its elements' errors in proportion.", "The states at the Fermi level are averaged over about 0.1 eV.", "A label such as Ti1 counts that element's sites, in the structure's order.", "The formation energy is relative to hcp Hf, ω-Ti (lower in r²SCAN than its usual form) and ferromagnetic bcc Fe.", "Our list of phases has no other structure of this formula, so none was compared.", "r²SCAN puts the magnetic metals Cr, Fe and Co too low in energy beside many of their compounds, so one that has been made can seem unstable, most of all where that element is among its competing phases. In our tests, the formation energies of CoSb, Co₂P, Zr₂Co, HfCo₂, FeGe, FeSi and Cr₃Si lay about 0.1 to 0.2 eV per atom above measured ones, but those of Pt's alloys with Cr or Fe (CrPt₃, FePt, FePt₃ and Fe₃Pt) lay about as far below."], "structure": {"cell": {"a": 2.977, "c": 14.894}, "sites": [["Hf", "1a", 0, 0, 0], ["Ti", "2g", 0, 0, 0.2057], ["Ti", "2g", 0, 0, 0.402], ["Fe", "1d", 0.5, 0.5, 0.5], ["Fe", "2h", 0.5, 0.5, 0.1092], ["Fe", "2h", 0.5, 0.5, 0.3042]], "relaxed_in": "r²SCAN", "before_relaxation": {"source": "a calculated one from the Alexandria database", "space_group": "P4/mmm", "cell": {"a": 2.988, "c": 14.977}, "sites": [["Hf", "1a", 0, 0, 0], ["Ti", "2g", 0, 0, 0.2059], ["Ti", "2g", 0, 0, 0.4021], ["Fe", "1d", 0.5, 0.5, 0.5], ["Fe", "2h", 0.5, 0.5, 0.1094], ["Fe", "2h", 0.5, 0.5, 0.3043]]}}, "values": {"formation_energy_eV_per_atom": -0.184, "energy_above_hull_meV_per_atom": 37, "cohesive_energy_eV_per_atom": 5.03, "band_gap_eV": 0.0, "states_at_fermi_level_per_eV_per_atom": 0.18, "unenhanced_sommerfeld_coefficient_mJ_per_K2_per_mol_of_atoms": 0.44, "density_g_per_cm3": 8.17, "volume_Å3_per_atom": 13.2, "magnetic_order": "none", "formation_energy_with_spin_orbit_eV_per_atom": -0.188, "band_gap_with_spin_orbit_eV": 0.0, "states_at_fermi_level_with_spin_orbit_per_eV_per_atom": 0.18, "dimensions_of_bonding": 3, "is_polar": false, "nearest_neighbours_Å": {"Ti–Fe": 2.55, "Hf–Fe": 2.66}, "neighbours": {"Hf": "8 Fe at 2.66 Å, 4 Hf at 2.98 Å and 2 Ti at 3.06 Å", "Ti1": "8 Fe (4 at 2.55 and 4 at 2.57 Å), 5 Ti (1 at 2.92 and 4 at 2.98 Å) and 1 Hf at 3.06 Å", "Ti2": "8 Fe at 2.56 Å and 6 Ti (2 at 2.92 and 4 at 2.98 Å)", "Fe1": "8 Ti at 2.56 Å and 6 Fe (2 at 2.92 and 4 at 2.98 Å)", "Fe2": "4 Ti at 2.55 Å, 4 Hf at 2.66 Å and 5 Fe (1 at 2.90 and 4 at 2.98 Å)", "Fe3": "8 Ti (4 at 2.56 and 4 at 2.57 Å) and 6 Fe (1 at 2.90, 1 at 2.92 and 4 at 2.98 Å)"}, "lowest_mixture_of_other_formulas": [{"formula": "TiFe", "space_group": "Pm-3m", "share_of_atoms": 0.8, "formation_energy_eV_per_atom": -0.228, "structure_is_from": "the Materials Project"}, {"formula": "HfFe2", "space_group": "Fd-3m", "share_of_atoms": 0.15, "formation_energy_eV_per_atom": -0.256, "structure_is_from": "the Materials Project"}, {"formula": "Hf", "share_of_atoms": 0.05}], "energy_above_that_mixture_meV_per_atom": 37}, "notes_on_the_results": {"notes": ["This is the lowest state found from 17 collinear starts. With the two compared states relaxed and with the full k-points, the best magnetic state is ferrimagnetic, with moments of up to 2.0 μB, and lies 18.3 meV per Fe higher.", "Its electrons could fill whole bands, but these overlap the next by at least 0.99 eV."]}, "run_times": {"relaxation_and_ground_state": ["The learned potential PET-OMat, first guess at the structure, which DFT may not use (10 atoms): 11 s on 4 vCPUs (AMD EPYC).", "r²SCAN single point, 12 runs (10 atoms): from 11 s (288 k-points, light settings) to 33 s (288 k-points, spin-polarised, light settings) on 4 vCPUs (AMD EPYC), summing to 4.4 min.", "r²SCAN single point, 8 runs (spin-polarised): from 12 s to 23 s (both of those: 20 atoms, 144 k-points, light settings) on 16 vCPUs (AMD EPYC), summing to 2.3 min.", "r²SCAN relaxation, 4 runs (10 atoms): from 12 s (676 k-points, 3 steps) to 29 s (288 k-points, spin-polarised, 9 steps) on 16 vCPUs (AMD EPYC), summing to 82 s.", "r²SCAN single point (10 atoms, 256 k-points, spin-polarised, light settings): 37 s on 4 vCPUs (AMD EPYC).", "r²SCAN single point with band energies (10 atoms, 507 k-points, bands at 169 k-points): 13 s on 16 vCPUs (AMD EPYC).", "r²SCAN single point with density of states (10 atoms, 162 k-points, 1,296-point k-mesh for the density of states): 17 s on 4 vCPUs (AMD EPYC).", "r²SCAN+SOC single point with density of states (10 atoms, 162 k-points, 1,296-point k-mesh for the density of states): 31 s on 16 vCPUs (AMD EPYC).", "Together these used 92 vCPU-minutes."]}}